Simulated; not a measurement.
{"formula": "TiBi4", "space_group": "Ibam", "property": "optical response and colour of a metal", "method": {"name": "r²SCAN+rVV10", "program": "dft", "known_error": "In our tests on 21 metals, its reflectance near 633 nm missed the measured one by 4 percentage points in the median, but by 19 to 28 in copper, TiN and AuAl₂, and in an earlier test by 38 in VN."}, "notes": ["The spectrum is that of independent particles, without local fields or spin–orbit coupling. The free electrons' damping isn't calculated, but taken as 0.1 eV. The transitions between bands are smeared by 0.1 eV, and their lifetimes, which would smooth peaks and dips, are left out.", "A reflectance is a flat surface's at normal incidence, and the colour is that of its mirror reflection in daylight. They and ε are means over polarisations. The film is free-standing and has that mean ε, and the sunlight is AM1.5G. The sphere is far smaller than the wavelength, and a value for a range is a mean over photon energy. The dip is the lowest clear local minimum from 390 to 750 nm, and its place is only rough.", "The lowest plasmon is taken as the first energy at which ε₁ rises through zero with an ε₂ under 2, or under 5 if that zero is sharp. The strongest peak of energy loss can lie far higher. Over 8 eV ε₁ often grazes zero, so the plasmon can be many eV wide, and another zero could have counted. Its energy hasn't been tested against measurement."], "structure": {"cell": {"a": 7.274, "b": 13.403, "c": 5.848}, "sites": [["Ti", "4a", 0, 0, 0.25], ["Bi", "8j", 0.1585, 0.1671, 0], ["Bi", "8j", 0.1724, 0.4185, 0]], "relaxed_in": "r²SCAN+rVV10", "starting_structure": "a calculated one from the Alexandria database"}, "values": {"unscreened_plasma_energy_of_free_electrons_eV": 3.6, "least_unscreened_plasma_energy_over_polarisations_eV": 3.15, "polarisation_of_plasmon_and_onset": "along c", "lowest_plasmon_eV": 15.77, "interband_onset_eV": null, "reflectance_percent": {"450 nm": 58, "550 nm": 62, "633 nm": 61, "650 nm": 61}, "permittivity_at_633_nm": {"ε1": -3.0, "ε2": 29}, "dip_in_reflectance": {"wavelength_nm": 480, "reflectance_percent": 58}, "interband_ε2": {"0.5 eV": 86, "0.75 eV": 66, "1 eV": 43, "1.25 eV": 36, "1.5 eV": 35, "2 eV": 28, "3 eV": 21, "5 eV": 5.7}, "plasmonic_quality_−ε1/ε2_at_633_nm": 0.1, "colour_CIELAB": {"L*": 82, "a*": 0, "b*": 2, "C*": 2}, "sunlight_absorbed_by_an_opaque_piece_percent": 37, "daylight_through_a_10_nm_film_percent": 16, "width_of_hyperbolic_range_eV": 0.0, "absorption_of_a_small_sphere_in_water_um2_per_um3": {"400 to 700 nm": 11, "700 to 1350 nm": 3.9}, "mean_interband_ε2_from_800_to_2500_nm": 50}, "ground_state": {"method": "r²SCAN+rVV10", "program": "dft", "energy_above_hull_meV_per_atom": 77, "magnetic_order": "none"}, "notes_on_the_results": {"notes": ["The free electrons' plasma energy is 3.60 eV (3.2 along a, 3.7 along b and 3.9 along c). The plasmon is given for light polarised along c, where the crystal conducts best. With the transitions between bands, the lowest plasmon lies at 15.77 eV, where that polarisation's ε₁ rises through zero and ε₂, with the free electrons' part, is 0.37.", "For light polarised along c, the ε₂ of the transitions between bands is already over 1 at 0.3 eV, the lowest energy that is looked at, so no onset is given. A clear window, in which it stays under 1 just above the plasmon, is looked for only where the plasmon lies under 5 eV.", "At 633 nm, depending on the polarisation, it reflects 56% along a, 63% along b and 64% along c, a contrast of 8 points.", "The absorption of a small sphere of it in water has no strong, clear peak between 0.5 and 5 eV, but rises to 62 μm² per μm³ by 5 eV. The sphere's plasmon needs ε₁ near −3.5 and a small ε₂.", "From 0.91 eV to 1.66 eV, ε₁ is negative for one polarisation and positive for another, and that is the widest of several such stretches. But to count as hyperbolic it has to be larger in size than ε₂ in both, and no such range is 0.05 eV wide. Within that stretch it comes nearest at 1.37 eV, where ε is 5.5 + 30i along a, 3.7 + 38i along b and −6.3 + 35i along c."]}, "run_times": {"this_property": ["r²SCAN+rVV10 single point with independent-particle optics (10 atoms, 240 k-points, 120-point k-mesh for the optics, 161 bands, k·p interpolation between the k-points): 35 s on 16 vCPUs (Intel Xeon)."]}}